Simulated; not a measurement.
{"formula": "TmZnSn2", "space_group": "P4/nmm", "property": "surface energy and work function", "of": {"face": "(0 0 1)", "termination": "half a plane of Sn, with Tm at 2.44 Å beneath it as cut"}, "method": {"name": "r²SCAN on a slab", "program": "our DFT code", "known_error": "In our r²SCAN tests, work functions were 0.2 eV too low on average and up to 0.7 (37 faces of 16 crystals), and five elements' mean surface energies within 21% of measurement; compounds' are untested."}, "notes": ["The surface stress is rough: in our test on one face of a metal, it went from 0.8 to 1.9 N/m with the mesh and the thickness.", "The cut leaves half of one plane on each side, and a face that ends in a whole plane can have very different values.", "The cut breaks 21.6 Tm–Sn (3.25 Å) and 10.8 Sn–Sn (3.04 Å) bonds per nm², for the two new faces together.", "The slab is bare and stoichiometric. A learned potential (PET-OMat) chose its cut and starting positions, from which r²SCAN relaxed it. A reconstruction may have been missed, and no other thickness was tried.", "The values leave out spin–orbit coupling.", "The remaining notes are on the crystal's structure and ground state.", "Tm is calculated as trivalent, with its 4f electrons held in the core, so their moment and levels are left out. Its PAW file is pslibrary's, regenerated with an added f projector that was set by agreement with VASP.", "r²SCAN puts grey tin, the reference for Sn, about 0.1 eV per atom too far below white tin, the metal (against the real difference in Mehl et al., arXiv:2010.07168). So a metal's formation energy can be about 0.1 eV too high for each Sn atom, as our fit to measured intermetallics also finds, with a wide scatter. That changes its energy above the hull only where elemental Sn is a competing phase.", "The ground state's values with spin–orbit coupling are our DFT code's without it, plus the changes that VASP finds in r²SCAN, since our DFT code can't add it with our PAW files that hold 4f electrons in the core."], "structure": {"origin_choice": 2, "cell": {"a": 4.3, "c": 9.745}, "sites": [["Tm", "2c", 0.25, 0.25, 0.2496], ["Zn", "2a", 0.75, 0.25, 0], ["Sn", "2b", 0.75, 0.25, 0.5], ["Sn", "2c", 0.25, 0.25, 0.8179]], "relaxed_in": "r²SCAN", "starting_structure": "a calculated one from the Materials Project", "slab": {"atoms": 32, "thickness_A": 19.5, "surface_cell": {"a": 4.3, "b": 8.6, "gamma": 90.0}}}, "values": {"surface_energy_J_per_m2": 0.99, "work_function_eV": 4.23, "tensile_surface_stress_averaged_over_directions_N_per_m": -0.1, "outer_atoms_move_out_from_slab_middle_A": {"Sn": -0.1}}, "ground_state": {"method": "r²SCAN", "program": "our DFT code", "energy_above_hull_meV_per_atom": 33, "magnetic_order_without_4f_moments": "none"}, "notes_on_the_results": {"notes": ["Another cut of this face gives 1.0 J/m², as the mean of its two sides."]}, "run_times": {"this_property": ["The learned potential PET-OMat, first guess at the structure, which DFT may not use (8 atoms): 8 s on 4 vCPUs (AMD EPYC).", "The learned potential PET-OMat, screening and relaxations of candidate slabs, 3 runs (at most 112 atoms): from 26 s (1 face) to 3.6 min (12 faces) on 16 vCPUs (AMD EPYC), summing to 4.6 min.", "Our DFT code, r²SCAN relaxation in a fixed cell, 4 runs (cell with vacuum): from 20 s (16 atoms, 81 k-points, 5 steps) to 2.0 min (32 atoms, 45 k-points, 11 steps) on 16 vCPUs (Intel Xeon), summing to 4.5 min.", "Our DFT code, r²SCAN single point, 5 runs: from 25 s (32 atoms, 45 k-points, cell with vacuum) to 49 s (24 atoms, 78 k-points, cell with vacuum) on 16 vCPUs, summing to 3.1 min.", "Our DFT code, r²SCAN single point, 3 runs (8 atoms): from 36 s (1,183 k-points) to 2.9 min (1,170 k-points) on 4 vCPUs (Intel Xeon), summing to 4.5 min.", "Together these used 3.6 vCPU-hours.", "These runs were for 4 cuts of its faces together."]}}